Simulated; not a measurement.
{"series": "Capture at the levels of Ge_C–Sn_C in diamond", "what_changes": "the charge", "about": "These values are gathered from the members' own records, and the series may have further members that aren't given here. A pair of members is compared in the methods that have both. The methods disagree on it if two put it in opposite orders, each by more than any stated margin, and it's otherwise too close to tell if one is within that margin. Signs are counted likewise. A percentage is null where the mean size is within the margin. Agreement between methods doesn't show that they're right.", "quantities": [{"quantity": "the level above the valence band, in eV", "methods_and_checks": ["DFT, in supercells of 120 to 224 sites, with the screened hybrid HSE06, r²SCAN with 1/ε∞ of exact exchange (DD-r²SCAN), the middle-range hybrid HISS and plain r²SCAN. Each has its own band edges and its own curves, along the line between the two charges' minima. A small v is a vacancy. HSE06's levels passed their lab check, missing 55 measured ones, mostly in Si, Ge and GaN, by 0.13 eV on average (10% of the gap), while HISS's and r²SCAN's failed it. HSE06's differences within a host missed by 0.14 eV, nearly their own mean size, its only three in oxides were about 0.4 eV too shallow, and no gate oxide or silicon nitride was checked."], "members": [{"member": "(+2/+1)", "note": "Its own record has further notes. It's outside the gap in r²SCAN.", "HSE06": 0.41, "DD-r²SCAN": 0.49, "HISS": 0.61, "r²SCAN": -0.01}, {"member": "(+1/0)", "note": "Its own record has further notes.", "HSE06": 1.36, "DD-r²SCAN": 1.51, "HISS": 1.61, "r²SCAN": 0.97}], "agreement": {"margin": 0.03, "all methods": {"on_each_member's_sign": {"disagree": 0}, "on_each_pair's_order": {"disagree": 0}}, "DD-r²SCAN against HSE06": {"on_each_member's_sign": {"agree": 2, "disagree": 0}, "on_each_pair's_order": {"disagree": 0}, "mean_difference": 0.115, "mean_absolute_difference_as_percent_of_the_mean_size": 13.0, "mean_absolute_difference_in_changes_between_members_as_percent_of_their_mean_size": 7.4}, "HISS against HSE06": {"on_each_member's_sign": {"agree": 2, "disagree": 0}, "on_each_pair's_order": {"disagree": 0}, "mean_difference": 0.225, "mean_absolute_difference_as_percent_of_the_mean_size": 25.4, "mean_absolute_difference_in_changes_between_members_as_percent_of_their_mean_size": 5.3}, "r²SCAN against HSE06": {"on_each_member's_sign": {"disagree": 0}, "on_each_pair's_order": {"disagree": 0}, "mean_difference": -0.405, "mean_absolute_difference_as_percent_of_the_mean_size": 45.8, "mean_absolute_difference_in_changes_between_members_as_percent_of_their_mean_size": 3.2}}}, {"quantity": "the mean of the two charges' relaxation energies, in eV", "methods_and_checks": ["DFT, in supercells of 120 to 224 sites, with the screened hybrid HSE06, r²SCAN with 1/ε∞ of exact exchange (DD-r²SCAN), the middle-range hybrid HISS and plain r²SCAN. Each has its own band edges and its own curves, along the line between the two charges' minima. A small v is a vacancy. These missed their lab check: 20 in HSE06, mostly in GaN, were too large by 0.17 eV on average (53% of their mean), as an offset and not a factor, though changes within a host were good to 28%."], "members": [{"member": "(+2/+1)", "note": "Its own record has further notes.", "HSE06": 0.42, "DD-r²SCAN": 0.43, "HISS": 0.49, "r²SCAN": 0.35}, {"member": "(+1/0)", "note": "Its own record has further notes.", "HSE06": 0.32, "DD-r²SCAN": 0.33, "HISS": 0.35, "r²SCAN": 0.29}], "agreement": {"margin": 0.03, "all methods": {"on_each_member's_sign": {"agree": 2, "disagree": 0}, "on_each_pair's_order": {"disagree": 0}}, "DD-r²SCAN against HSE06": {"on_each_member's_sign": {"agree": 2, "disagree": 0}, "on_each_pair's_order": {"disagree": 0}, "mean_difference": 0.01, "mean_absolute_difference_as_percent_of_the_mean_size": 2.7, "mean_absolute_difference_in_changes_between_members_as_percent_of_their_mean_size": 0.0}, "HISS against HSE06": {"on_each_member's_sign": {"agree": 2, "disagree": 0}, "on_each_pair's_order": {"disagree": 0}, "mean_difference": 0.05, "mean_absolute_difference_as_percent_of_the_mean_size": 13.5, "mean_absolute_difference_in_changes_between_members_as_percent_of_their_mean_size": 40.0}, "r²SCAN against HSE06": {"on_each_member's_sign": {"agree": 2, "disagree": 0}, "on_each_pair's_order": {"disagree": 0}, "mean_difference": -0.05, "mean_absolute_difference_as_percent_of_the_mean_size": 13.5, "mean_absolute_difference_in_changes_between_members_as_percent_of_their_mean_size": 40.0}}}, {"quantity": "the classical barrier to capturing a hole, in eV, where the level is in the gap and the curves give one under 2.5", "methods_and_checks": ["DFT, in supercells of 120 to 224 sites, with the screened hybrid HSE06, r²SCAN with 1/ε∞ of exact exchange (DD-r²SCAN), the middle-range hybrid HISS and plain r²SCAN. Each has its own band edges and its own curves, along the line between the two charges' minima. A small v is a vacancy. These missed their lab check: half of 16 in HSE06 were 0.12 to 2.3 eV where the measured activation energy is under 0.09, so a high one doesn't show that the real capture is slow."], "members": [{"member": "(+2/+1)", "note": "Its own record has further notes.", "HSE06": 0.0, "DD-r²SCAN": 0.01, "HISS": 0.03}, {"member": "(+1/0)", "note": "Its own record has further notes. DD-r²SCAN's and HISS's rest on an extended curve."}]}]}